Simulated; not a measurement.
{"formula": "Cs4Rb2BiAs", "space_group": "P-6m2", "property": "band gap", "method": {"name": "HSE06, without phonons or spin–orbit coupling, but for the values that name the coupling", "program": "dft", "known_error": "In our tests on 27 semiconductors to which it gave under 1 eV, HSE06 missed the measured gap by 0.2 eV on average."}, "notes": ["The change that spin–orbit coupling makes to the gap is from HSE06 made self-consistent with it.", "The gap with the coupling is the one to compare with measurement.", "In our tests on 16 gaps under 4 eV, HSE06 with the coupling was 0.2 eV narrower than measured on average, and it can be 1 eV narrower in an ionic crystal."], "caution": "Some of these results are doubtful; see the notes after them.", "values": {"band_gap_eV": 0.39, "gap_type": "indirect", "valence_top_at": "M", "conduction_bottom_at": "Γ", "least_direct_gap_eV": 0.64, "least_direct_gap_at": "Γ", "band_gap_with_spin_orbit_eV": 0.17, "least_direct_gap_with_spin_orbit_eV": 0.29}, "structure": {"cell": {"a": 6.274, "c": 11.605}, "sites": [["Cs", "2g", 0, 0, 0.3391], ["Cs", "2h", "1/3", "2/3", 0.1742], ["Rb", "1e", "2/3", "1/3", 0], ["Rb", "1f", "2/3", "1/3", 0.5], ["Bi", "1a", 0, 0, 0], ["As", "1d", "1/3", "2/3", 0.5]], "relaxed_in": "r²SCAN+rVV10", "starting_structure": "a calculated one from the Open Quantum Materials Database"}, "ground_state": {"method": "r²SCAN+rVV10", "program": "dft", "energy_above_hull_meV_per_atom": 20, "band_gap_eV": 0.16, "band_gap_with_spin_orbit_eV": 0.0, "magnetic_order": "none"}, "notes_on_the_results": {"notes": ["In so narrow a gap the coupling may have inverted the bands, which this calculation doesn't check.", "The remaining notes are on the crystal's structure and ground state.", "Spin–orbit coupling takes the ground state's density of states at the Fermi level from 0.00 to 0.15 per eV per atom."]}, "run_times": {"this_property": ["HSE06 single point with band energies, 6 runs (8 atoms): from 17 s (18 k-points, bands at 2 k-points) to 50 s (75 k-points, bands at 3 k-points) on 16 vCPUs (Intel Xeon), summing to 3.4 min.", "HSE06+SOC single point (8 atoms, 32 k-points): 1.8 min on 16 vCPUs (Intel Xeon).", "HSE06+SOC single point with band energies, 2 runs (8 atoms, 32 k-points, bands at 3 k-points): 1.7 to 1.8 min each on 32 vCPUs (AMD EPYC).", "Together these used 3.2 vCPU-hours."]}}